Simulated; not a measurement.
{"formula": "Gd2Mo3O12", "space_group": "P-42_1m", "property": "relaxed structure and formation energy", "method": {"name": "r²SCAN", "program": "dft", "known_error": "On oxides and halides in our tests, it missed measured formation enthalpies by 0.07 eV per atom and volumes by 1% on average. Its competing phases and elements may have used one too. Put on one zero, their energies agreed within 0.13 meV per atom in nine of ten, but about one magnetic run in fifty ended in another state."}, "notes": ["A learned potential took the relaxation's first steps, and DFT finished it. No distortion of lower symmetry was looked for, except any that an order of spins or orbitals brings, so the crystal may be unstable against one.", "The hull is built from a list of measured and predicted phases of these elements, in the same method. Most of those were relaxed by a learned potential and then loosely by DFT, which in a few left the potential's cell as it was.", "In our tests the cohesive energies of 22 transition metals missed by 0.4 eV per atom on average, and a compound carries its elements' errors in proportion.", "A label such as Mo1 counts that element's sites, in the structure's order.", "The formation energy is relative to ferromagnetic hcp Gd, bcc Mo and O₂ molecules.", "A real form can lie above another if it is made at high pressure or temperature. DFT can also misrank two forms, as r²SCAN puts rutile above anatase, and hcp Co above bcc.", "In a wide-gap oxide of Ti, V, Nb, Ta, Mo or W, the gap in r²SCAN is typically 0 to 15% below the measured edge of absorption, by our tests.", "r²SCAN can choose the wrong magnetic order, or give one to a crystal that really has none."], "caution": "Some of these results are doubtful; see the notes after them.", "values": {"formation_energy_eV_per_atom": -2.691, "energy_above_hull_meV_per_atom": 10, "cohesive_energy_eV_per_atom": 6.16, "band_gap_eV": 4.03, "gap_is_direct": false, "least_direct_gap_eV": 4.05, "density_g_per_cm3": 4.47, "volume_Å3_per_atom": 17.36, "magnetic_order": "antiferromagnetic", "kind_of_order_is_decided_in_this_method": false, "net_moment_μB_per_formula_unit": 0.0, "dimensions_of_bonding": 3, "is_polar": false, "nearest_neighbours_Å": {"Mo–O": 1.75, "Gd–O": 2.27}, "neighbours": {"Gd": "7 O at 2.27 to 2.44 Å", "Mo1 and Mo2": "4 O at 1.75 to 1.80 Å [MoO₄ tetrahedron]", "O1, O3 and O4": "1 Mo at 1.75 to 1.76 Å and 1 Gd at 2.27 to 2.36 Å", "O2": "1 Mo at 1.80 Å and 2 Gd at 2.44 Å"}, "shortest_distances_of_other_pairs_Å": {"Gd–Mo": 3.79, "Gd–Gd": 3.94}, "lowest_mixture_of_other_formulas": [{"formula": "Gd2Mo4O15", "space_group": "P-1", "share_of_atoms": 0.824, "formation_energy_eV_per_atom": -2.581, "structure_is_from": "the Materials Project"}, {"formula": "Gd2MoO6", "space_group": "C2/c", "share_of_atoms": 0.176, "formation_energy_eV_per_atom": -3.147, "structure_is_from": "the Materials Project"}], "energy_above_that_mixture_meV_per_atom": -10}, "measured": ["Measured on Gd2(MoO4)3 (phase not stated): density 4.6 g/cm³.", "Measured on Gd2(MoO4)3 (phase not stated): density 4.58 g/cm³ (single crystal).", "Measured on Gd2Mo3O12 (C2/c): volume 13.74 Å³/atom (300 K, diffraction)."], "structure": {"cell": {"a": 7.437, "c": 10.67}, "sites": [["Gd", "4e", 0.1875, 0.6875, 0.2615], ["Mo", "2a", 0, 0, 0], ["Mo", "4e", 0.2076, 0.7076, 0.6445], ["O", "4e", 0.1952, 0.6952, 0.4807], ["O", "4e", 0.3726, 0.8726, 0.6899], ["O", "8f", 0.0019, 0.2255, 0.7038], ["O", "8f", 0.0404, 0.8113, 0.0958]], "relaxed_in": "r²SCAN", "before_relaxation": {"source": "a calculated one from the Materials Project", "space_group": "P-42_1m", "cell": {"a": 7.429, "c": 10.669}, "sites": [["Gd", "4e", 0.1875, 0.6875, 0.2616], ["Mo", "2a", 0, 0, 0], ["Mo", "4e", 0.2075, 0.7075, 0.6442], ["O", "4e", 0.1954, 0.6954, 0.4805], ["O", "4e", 0.3727, 0.8727, 0.6895], ["O", "8f", 0.0019, 0.2253, 0.7035], ["O", "8f", 0.0406, 0.8112, 0.0956]]}}, "notes_on_the_results": {"notes": ["The lowest orders that were compared lie within 1 meV per magnetic atom of each other, so in this method the crystal would order only below about 10 K, if at all, unless other pairs of spins couple more strongly.", "Through its 7 O, Gd shares an edge with 1 Gd, and corners with 7 Mo. Through its 4 O, Mo1 shares corners with 4 Gd. Through its 4 O, Mo2 shares corners with 5 Gd.", "The crystal lies 10 meV per atom above another structure of this formula, a measured one (COD 4002087) in space group C2/c. That structure has a formation energy of −2.701 eV per atom and 13.8 Å³ per atom, and is listed with 34 atoms in its primitive cell. On its own mesh of k-points, that structure's gap is 3.6 eV in r²SCAN (a full calculation may find another magnetic order, and a gap that differs by about 1 eV).", "The relaxed crystal is itself among the listed phases, one from the Materials Project, and the Materials Project or the COD lists a sample in its space group.", "The magnetic order is undecided, since the lowest states are too close to rank with confidence.", "The band gap is indirect, from a point near k = (0.33, 0.33, 0.44) to Γ. The least direct gap lies at Γ. Here k is in the reciprocal axes of the conventional cell."]}, "run_times": {"relaxation_and_ground_state": ["The learned potential PET-OMat, first guess at the structure, which DFT may not use (34 atoms): 11 s on 4 vCPUs (Intel Xeon).", "r²SCAN single point, 4 runs (34 atoms, spin-polarised): from 42 s (3×3×3 k-mesh, light settings) to 7.0 min (64 k-points) on 4 vCPUs, summing to 11 min.", "r²SCAN single point, 10 runs (spin-polarised): from 17 s (34 atoms, 36 k-points, light settings) to 52 s (34 atoms, 64 k-points) on 16 vCPUs (AMD EPYC), summing to 5.4 min.", "r²SCAN relaxation (34 atoms, 3×3×3 k-mesh, spin-polarised, 5 steps): 37 s on 16 vCPUs (Intel Xeon).", "r²SCAN single point with band energies, 2 runs (34 atoms, 64 k-points, spin-polarised): 66 s (bands at 53 k-points) and 2.9 min (bands at 35 k-points) on 16 vCPUs.", "Together these used 3.4 vCPU-hours."]}}